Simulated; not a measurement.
{"formula": "Ag2PdF7", "space_group": "C2/c", "property": "band gap", "method": {"name": "HSE06, without phonons or spin–orbit coupling", "program": "dft", "known_error": "We have no test on such magnets, and in our tests on 44 magnetic insulators of 3d metals HSE06 missed the measured gap by 0.7 eV on average."}, "notes": ["The least direct gap is taken within one spin.", "HSE06's band edges were sought on its k-mesh, at points where the ground state's bands lie at or near their edges, and where its own levels pointed to a narrower gap. So a place that symmetry doesn't fix is usually taken from those bands, and is only rough.", "Coordinates of k are in the reciprocal axes of the conventional cell.", "The remaining notes are on the crystal's structure and ground state.", "r²SCAN can choose the wrong magnetic order, or give one to a crystal that really has none."], "caution": "The crystal's structure or ground state is in some doubt; see the notes after the results.", "structure": {"cell": {"a": 10.653, "b": 7.364, "c": 9.166, "beta": 121.81}, "sites": [["Ag", "8f", 0.1642, 0.1305, 0.2032], ["Pd", "4e", 0, 0.6798, 0.25], ["F", "4e", 0, 0.1836, 0.25], ["F", "8f", 0.0294, 0.3152, 0.9753], ["F", "8f", 0.1562, 0.1454, 0.8159], ["F", "8f", 0.1572, 0.4945, 0.8162]], "relaxed_in": "r²SCAN", "starting_structure": "a calculated one from the Alexandria database"}, "values": {"band_gap_eV": 1.21, "gap_type": "indirect, but nearly direct", "valence_top_at": "near k = (0, 0, 0.33)", "conduction_bottom_at": "near k = (0.92, 0.38, −0.5)", "least_direct_gap_eV": 1.24, "least_direct_gap_at": "near k = (0.03, 0.58, 0.44)", "sizes_of_the_largest_moments_within_atomic_spheres_μB": {"Ag": 0.29, "F": 0.21}}, "ground_state": {"method": "r²SCAN", "program": "dft", "energy_above_hull_meV_per_atom": 63, "band_gap_eV": 0.52, "magnetic_order": "ferromagnetic", "kind_of_order_is_decided_in_this_method": false}, "notes_on_the_results": {"notes": ["Both edges belong to the minority spin.", "The remaining notes are on the crystal's structure and ground state.", "The magnetic order is undecided, since the lowest states are too close to rank with confidence."]}, "run_times": {"this_property": ["HSE06 single point with band energies (20 atoms, 36 k-points, bands at 5 k-points, spin-polarised): 49 s on 16 vCPUs (AMD EPYC)."]}}